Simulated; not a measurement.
{"formula": "MnAuF6", "space_group": "C2/c", "property": "refractive index and optical absorption", "method": {"name": "r²SCAN+U by independent particles, moved to HSE06's gap, without excitons, local fields, phonons or spin–orbit coupling", "program": "dft", "known_error": "We have no test on magnets, and in our tests on 54 other crystals with direct gaps over 1.2 eV, it missed the refractive index measured below the gap by 3% on average."}, "notes": ["The onsets share the error of HSE06's gap. In our tests on 44 magnetic insulators of 3d metals, HSE06 missed the measured gap, mostly an edge of absorption, by 0.7 eV on average, and was usually too wide.", "The remaining notes are on the crystal's structure and ground state.", "r²SCAN+U can choose the wrong magnetic order, or give one to a crystal that really has none."], "caution": "Some of these results are doubtful; see the notes after them.", "values": {"refractive_index_at_long_wavelengths": 1.96, "electronic_permittivity": 3.84, "refractive_index_at_589_nm": 2.19, "refractive_index_at_589_nm_by_polarisation": {"along b": 1.85, "at 46° from a": 1.96, "at 42° from c": 2.67}, "birefringence_at_long_wavelengths": 0.437, "birefringence_at_589_nm": 0.824, "abbe_number": null, "onset_of_direct_absorption_at_1_per_μm_eV": 2.69, "onset_above_band_gap_eV": 0.59, "onset_of_direct_absorption_at_10_per_μm_eV": 2.75, "direct_absorption_at_589_nm_per_μm": 0, "efficiency_of_an_ideal_solar_cell_0.5_μm_thick_by_direct_absorption_percent": 7.8}, "structure": {"cell": {"a": 4.946, "b": 8.89, "c": 9.842, "beta": 94.26}, "sites": [["Mn", "4e", 0, 0.3713, 0.25], ["Au", "4a", 0, 0, 0], ["F", "8f", 0.168, 0.2365, 0.3559], ["F", "8f", 0.1686, 0.4757, 0.8585], ["F", "8f", 0.2137, 0.1249, 0.861]], "relaxed_in": "r²SCAN+U (U = 1.7 eV on Mn)", "starting_structure": "a calculated one from the Alexandria database"}, "ground_state": {"method": "r²SCAN+U", "program": "dft", "energy_above_hull_meV_per_atom": 40, "magnetic_order": "antiferromagnetic"}, "notes_on_the_results": {"notes": ["Every transition is moved up by 1.43 eV, which makes the least direct gap 2.11 eV, as in HSE06. That is also its band gap.", "The transition across r²SCAN+U's least direct gap is forbidden or nearly so: its Kane energy 2|p|²/m is under 0.01 eV. The first transition at that point whose mean Kane energy is 1 eV or more lies 0.63 eV higher.", "Direct absorption that is under 1 per μm, but can still matter in a thick piece, begins at the least direct gap of 2.11 eV.", "Some polarisation reaches 1 per μm at 2.66 eV, and at 2.84 eV all of them do, a spread of 0.18 eV. The first polarisation lies at 38° from a and the last along b, 90° apart.", "Up to 9 eV, the mean ε₂, smoothed by 0.1 eV, has 6 peaks, of which the lowest in energy and the most prominent are 7.6 at 2.9 eV, 1.5 at 4.5 eV, 2.7 at 6.9 eV and 3.1 at 7.6 eV.", "The mean index rises by 0.4497 from 656 to 486 nm, for an Abbe number of 2.7, which doesn't count, since the crystal absorbs at or near those wavelengths.", "Sunlight (AM1.5G) offers 12.3 mA/cm² above the band gap of 2.11 eV, of which a film 500 nm thick on a mirror, with no reflection at its front, absorbs 4.8. With only the radiative loss of a perfect absorber with that gap, a film's efficiency would be 7.8%. That is as uncertain as the absorption near the edge.", "The shift exceeds the gap that it corrects, so the strength of the absorption near the edge is uncertain. Where that absorption is strong, the index is uncertain too, even at long wavelengths. In a magnet one shift for all transitions is crude, and those within an ion's own shell, which colour many such crystals, are missing. Local fields would lower the index and the absorption most for light polarised perpendicular to its layers. In our tests on four layered semiconductors, that index less the one within the layers was 0.2 to 0.6 too high, so a large birefringence may be half the real one, and a small one many times too small or of the wrong sign. If p, d or f levels of Au form a band edge, spin–orbit coupling mixes them, which can brighten a weak or forbidden transition, though not one that parity forbids, and can shrink the spread between polarisations.", "Spin–orbit coupling, which is left out, narrows the band gap by an estimated 0.09 eV, and may move the onsets by as much. The absorption at 589 nm could then be much stronger.", "The remaining notes are on the crystal's structure and ground state.", "The crystal's relaxation began in space group P-31c with 16 atoms in the primitive cell, and didn't keep that symmetry.", "Against the structure on which the magnetic orders were first compared, the lowest one's relaxation strains the crystal by up to 5.2% and shifts atoms by up to 0.46 Å.", "The crystal has moments on Au, which has no U, and in our tests on such compounds the gap in r²SCAN+U was typically a third of HSE06's."]}, "run_times": {"this_property": ["HSE06 single point with band energies (32 atoms, 20 k-points, bands at 6 k-points, spin-polarised): 66 s on 16 vCPUs (AMD EPYC).", "r²SCAN+U single point with independent-particle optics (32 atoms, 300 k-points, 266 bands, k·p interpolation between the k-points, spin-polarised): 6.7 min on 16 vCPUs (AMD EPYC).", "r²SCAN+U single point with independent-particle optics (32 atoms, 300 k-points, 1 k-point for the optics, 61 empty bands, spin-polarised): 2.7 min on 16 vCPUs (AMD EPYC).", "Together these used 2.8 vCPU-hours."]}}